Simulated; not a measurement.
{"formula": "RbTlGeO2S", "space_group": "P-1", "property": "band gap", "method": {"name": "HSE06, without phonons or spin–orbit coupling, but for the values that name the coupling", "program": "dft", "known_error": "In our tests on 56 compounds of Tl, Pb or Bi, HSE06 without spin–orbit coupling missed the measured gap by 0.5 eV on average, and was usually too wide."}, "notes": ["HSE06's band edges were sought on its k-mesh, at points where the ground state's bands lie at or near their edges, and where its own levels pointed to a narrower gap. So a place that symmetry doesn't fix is usually taken from those bands, and is only rough.", "The change that spin–orbit coupling makes to the gap is from HSE06 made self-consistent with it.", "In our tests on 16 gaps under 4 eV, HSE06 with the coupling was 0.2 eV narrower than measured on average, and it can be 1 eV narrower in an ionic crystal.", "Coordinates of k are in the reciprocal axes of the conventional cell."], "structure": {"cell": {"a": 6.464, "b": 6.86, "c": 7.593, "alpha": 85.12, "beta": 68.82, "gamma": 62.77}, "sites": [["Rb", "2i", 0.1341, 0.1395, 0.1124], ["Tl", "2i", 0.3087, 0.2607, 0.5921], ["Ge", "2i", 0.4263, 0.4573, 0.1786], ["O", "2i", 0.2979, 0.5235, 0.9885], ["O", "2i", 0.5051, 0.8093, 0.7683], ["S", "2i", 0.2065, 0.7085, 0.4148]], "relaxed_in": "r²SCAN", "starting_structure": "a calculated one from the Open Quantum Materials Database"}, "values": {"band_gap_eV": 3.14, "gap_type": "indirect", "valence_top_at": "zone-boundary point k = (0.5, 0, 0)", "conduction_bottom_at": "near k = (0.57, 0.33, 0.27)", "least_direct_gap_eV": 3.23, "least_direct_gap_at": "near k = (0.55, 0.27, 0.24)", "band_gap_with_spin_orbit_eV": 2.93, "least_direct_gap_with_spin_orbit_eV": 3.03}, "ground_state": {"method": "r²SCAN", "program": "dft", "energy_above_hull_meV_per_atom": 80, "band_gap_eV": 2.69, "band_gap_with_spin_orbit_eV": 2.49, "magnetic_order": "none"}, "run_times": {"this_property": ["HSE06 single point with band energies, 2 runs (12 atoms): 8 s (18 k-points, bands at 4 k-points) and 13 s (48 k-points, bands at 6 k-points) on 16 vCPUs (AMD EPYC).", "HSE06+SOC single point with band energies (12 atoms, 18 k-points, bands at 4 k-points): 2.6 min on 16 vCPUs (Intel Xeon).", "Together these used 47 vCPU-minutes."]}}